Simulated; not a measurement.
{"formula": "C9H8ClN9O6", "space_group": "P-1", "property": "relaxed structure and formation energy", "method": {"name": "r²SCAN+rVV10", "program": "dft", "known_error": "On molecular and organic crystals with hydrogen in our tests, none with a Hubbard U, it put 14 formation energies 0.1 eV per atom below their measured enthalpies, and made volumes 5% too small, on average. Its competing phases and elements may have used any of our builds. Put on one zero, their energies agreed within 0.13 meV per atom in nine of ten, but about one magnetic run in fifty ended in another state."}, "notes": ["The hull is built from a list of measured and predicted phases of these elements, in the same method. Most of those were relaxed by a learned potential and then loosely by DFT, which in a few left the potential's cell as it was.", "The formation energy leaves out zero-point energy, which matters with so much hydrogen, and in our tests those of compounds rich in N–H bonds lay 0.06 to 0.19 eV per atom below their measured enthalpies.", "The cohesive energy is relative to free atoms, and not to free molecules.", "An organic compound can lie far above the hull and still keep, since its bonds change only over high barriers.", "The groups are judged by their atoms' distances, and leave out bonds to metals.", "A label such as C1 counts that element's sites, in the structure's order.", "The formation energy is relative to graphite, H₂ molecules, O₂ molecules, N₂ molecules and Cl₂ molecules.", "Our list of phases has no other structure of this formula, so none was compared."], "caution": "Some of these results are doubtful; see the notes after them.", "structure": {"cell": {"a": 7.589, "b": 9.259, "c": 10.13, "alpha": 79.21, "beta": 79.77, "gamma": 88.58}, "sites": [["C", "2i", 0.0489, 0.1573, 0.2156], ["C", "2i", 0.0427, 0.4096, 0.2728], ["C", "2i", 0.0741, 0.5592, 0.2373], ["C", "2i", 0.1006, 0.3115, 0.1845], ["C", "2i", 0.1775, 0.613, 0.1113], ["C", "2i", 0.2077, 0.3745, 0.0604], ["C", "2i", 0.2514, 0.5223, 0.0219], ["C", "2i", 0.3418, 0.0414, 0.6711], ["C", "2i", 0.4005, 0.845, 0.3809], ["H", "2i", 0.0227, 0.631, 0.3076], ["H", "2i", 0.0805, 0.0983, 0.7208], ["H", "2i", 0.1433, 0.0753, 0.1835], ["H", "2i", 0.3356, 0.5649, 0.924], ["H", "2i", 0.306, 0.7548, 0.406], ["H", "2i", 0.3352, 0.3483, 0.5269], ["H", "2i", 0.3784, 0.3788, 0.6724], ["H", "2i", 0.4682, 0.83, 0.6833], ["O", "2i", 0.0214, 0.2446, 0.4769], ["O", "2i", 0.1551, 0.568, 0.5321], ["O", "2i", 0.1708, 0.1895, 0.9427], ["O", "2i", 0.1646, 0.8447, 0.1629], ["O", "2i", 0.2943, 0.8197, 0.9601], ["O", "2i", 0.4272, 0.3035, 0.8988], ["N", "2i", 0.0383, 0.644, 0.5842], ["N", "2i", 0.1134, 0.873, 0.7258], ["N", "2i", 0.165, 0.0147, 0.6996], ["N", "2i", 0.2147, 0.7705, 0.0745], ["N", "2i", 0.2741, 0.2811, 0.9605], ["N", "2i", 0.3189, 0.3054, 0.6296], ["N", "2i", 0.3628, 0.9842, 0.3655], ["N", "2i", 0.4179, 0.1762, 0.6407], ["N", "2i", 0.4743, 0.9452, 0.6667], ["Cl", "2i", 0.4927, 0.3872, 0.3089]], "relaxed_in": "r²SCAN+rVV10", "before_relaxation": {"source": "a measured one from the Crystallography Open Database", "space_group": "P-1", "cell": {"a": 7.773, "b": 9.309, "c": 10.386, "alpha": 77.69, "beta": 78.76, "gamma": 87.96}, "sites": [["C", "2i", 0.0489, 0.1512, 0.2216], ["C", "2i", 0.0546, 0.4038, 0.2735], ["C", "2i", 0.0895, 0.5529, 0.2378], ["C", "2i", 0.1045, 0.3073, 0.1867], ["C", "2i", 0.1866, 0.6071, 0.1126], ["C", "2i", 0.2038, 0.3703, 0.0631], ["C", "2i", 0.2504, 0.5185, 0.0229], ["C", "2i", 0.3375, 0.0421, 0.6727], ["C", "2i", 0.4091, 0.8473, 0.3826], ["H", "2i", 0.0476, 0.6158, 0.298], ["H", "2i", 0.0897, 0.0907, 0.7], ["H", "2i", 0.1299, 0.074, 0.2102], ["H", "2i", 0.3224, 0.5567, 0.9383], ["H", "2i", 0.3237, 0.7708, 0.4086], ["H", "2i", 0.3342, 0.3517, 0.5406], ["H", "2i", 0.3498, 0.3645, 0.6735], ["H", "2i", 0.4488, 0.8474, 0.6895], ["O", "2i", 0.0217, 0.2309, 0.4734], ["O", "2i", 0.1437, 0.5752, 0.5348], ["O", "2i", 0.1554, 0.1933, 0.9472], ["O", "2i", 0.1777, 0.839, 0.1623], ["O", "2i", 0.3002, 0.8154, 0.9606], ["O", "2i", 0.4145, 0.2913, 0.9027], ["N", "2i", 0.0303, 0.6528, 0.5856], ["N", "2i", 0.1115, 0.8732, 0.7327], ["N", "2i", 0.1653, 0.018, 0.7012], ["N", "2i", 0.2259, 0.7654, 0.0748], ["N", "2i", 0.2635, 0.276, 0.9646], ["N", "2i", 0.3159, 0.3065, 0.6259], ["N", "2i", 0.3722, 0.9874, 0.3636], ["N", "2i", 0.412, 0.1754, 0.6398], ["N", "2i", 0.4652, 0.9433, 0.6711], ["Cl", "2i", 0.4994, 0.3902, 0.3075]]}}, "values": {"formation_energy_eV_per_atom": -0.048, "energy_above_hull_meV_per_atom": 557, "cohesive_energy_eV_per_atom": 4.58, "band_gap_eV": 1.74, "gap_is_direct": false, "least_direct_gap_eV": 1.75, "density_g_per_cm3": 1.8, "volume_Å3_per_atom": 10.42, "magnetic_order": "none", "covalent_groups_of_non_metals_per_formula_unit": {"C9H8N9O6": 1}, "dimensions_of_bonding": 0, "is_polar": false, "nearest_neighbours_Å": {"H–N": 1.02, "C–H": 1.08, "O–N": 1.22, "C–N": 1.28, "C–C": 1.38, "H–Cl": 2.01}, "neighbours": {"C1": "1 H at 1.09 Å, 1 N at 1.28 Å and 1 C at 1.45 Å (N–C–C 117°)", "C2, C5 and C6": "2 C at 1.38 to 1.40 Å and 1 N at 1.46 to 1.47 Å", "C3 and C7": "1 H at 1.08 to 1.09 Å and 2 C at 1.38 to 1.39 Å (C–C–C 117 to 118°)", "C4": "3 C (2 at 1.40 and 1 at 1.45 Å)", "C8": "3 N (1 at 1.33, 1 at 1.34 and 1 at 1.35 Å)", "C9": "1 H at 1.08 Å and 2 N at 1.30 and 1.37 Å (N–C–N 111°)", "H1, H3, H4 and H5": "1 C at 1.08 to 1.09 Å", "H2": "1 N at 1.02 Å, facing 1 O at 2.13 Å (N–H···O 146°)", "H6": "1 N at 1.03 Å, facing 1 Cl at 2.28 Å (N–H···Cl 153°)", "H7": "1 N at 1.02 Å, facing 1 O at 2.36 Å (N–H···O 118°)", "H8": "1 N at 1.05 Å, facing 1 Cl at 2.01 Å (N–H···Cl 168°)", "O1, O2, O3, O4, O5 and O6": "1 N at 1.22 to 1.23 Å", "N1, N4 and N5": "2 O at 1.22 to 1.23 Å (124 to 125° apart) and 1 C at 1.46 to 1.47 Å", "N2 and N7": "1 C at 1.28 to 1.30 Å and 1 N at 1.34 to 1.37 Å (C–N–N 105 to 117°)", "N3 and N9": "1 H at 1.02 to 1.05 Å, 1 C at 1.33 to 1.34 Å and 1 N at 1.34 to 1.37 Å (C–N–N 111 to 117°)", "N6": "2 H at 1.02 and 1.03 Å (106° apart) and 1 N at 1.39 Å", "N8": "2 C at 1.35 and 1.37 Å and 1 N at 1.39 Å", "Cl": "1 H at 2.01 Å"}, "lowest_mixture_of_other_formulas": [{"formula": "C3H3O3N3", "space_group": "C2/c", "share_of_atoms": 0.485, "formation_energy_eV_per_atom": -0.711, "structure_is_from": "the Materials Project"}, {"formula": "NH4Cl", "space_group": "P-43m", "share_of_atoms": 0.182, "formation_energy_eV_per_atom": -0.706, "structure_is_from": "the Materials Project"}, {"formula": "N2", "space_group": "P4_2/mnm", "share_of_atoms": 0.121, "formation_energy_eV_per_atom": -0.047, "structure_is_from": "the Materials Project"}, {"formula": "C", "share_of_atoms": 0.121}, {"formula": "CO2", "space_group": "Pa-3", "share_of_atoms": 0.091, "formation_energy_eV_per_atom": -1.384, "structure_is_from": "the Materials Project"}], "energy_above_that_mixture_meV_per_atom": 557}, "measured": ["Measured at 153 K: a = 7.773 Å, b = 9.309 Å, c = 10.386 Å, α = 77.69°, β = 78.76° and γ = 87.96° (Tang et al., CrystEngComm, 2019; COD 7232999). The relaxed volume is 4.5% smaller. In the measured cell, the relaxed fractional coordinates put every atom but H within 0.15 Å of its measured place, and every H within 0.28 Å. A measured place of H is often rough, above all where it was found with X-rays, which hardly see H and put it too near the atom that it is bonded to."], "notes_on_the_results": {"notes": ["DFT reaches this structure both by itself and after a learned potential has taken the relaxation's first steps. No distortion of lower symmetry was looked for, except any that an order of spins or orbitals brings, so the crystal may be unstable against one.", "The strongest bonds, judged by their lengths, form separate C₉H₈O₆N₉ groups and single Cl atoms, and the shortest contact between those is H–Cl at 2.01 Å. Between atoms other than H it is O–N at 2.80 Å.", "No moments survive from a start with parallel spins.", "The band gap is indirect, from a point near k = (0.48, −0.36, 0.25) to the zone-boundary point k = (0.5, 0.5, 0.5). At their nearest, the two edges' k-points lie 0.20 Å⁻¹ apart. The least direct gap lies at the zone-boundary point k = (0.5, 0.5, 0.5). Here k is in the reciprocal axes of the conventional cell.", "In our tests on crystals of molecules, so narrow a gap in r²SCAN+rVV10 was typically 25 to 40% narrower than HSE06's, which may itself be too narrow."]}, "run_times": {"relaxation_and_ground_state": ["The learned potential PET-MAD, first guess at the structure, which DFT may not use (66 atoms): 1.9 min on 4 vCPUs (AMD EPYC).", "r²SCAN+rVV10 single point, 2 runs (66 atoms, 18 k-points, spin-polarised): 34 to 54 s each on 16 vCPUs (Intel Xeon).", "r²SCAN+rVV10 relaxation, 3 runs (66 atoms): from 44 s (60 k-points, 2 steps) to 90 s (18 k-points, 14 steps) on 16 vCPUs (Intel Xeon), summing to 3.0 min.", "r²SCAN+rVV10 single point with band energies, 2 runs (66 atoms, 18 k-points): 32 s (bands at 38 k-points) and 92 s (bands at 81 k-points) on 16 vCPUs (Intel Xeon).", "Together these used 1.9 vCPU-hours."]}}